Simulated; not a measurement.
{"material": "amorphous SiO₂/largely crystalline HfO₂ with an oxide layer of 50% B and 50% Pa, at 3.6×10¹⁴ cations/cm²", "family": "thinner and thicker dipole layers between amorphous silica and largely crystalline hafnia", "design": {"dopant": "Pa", "codopant": "B", "share": 50, "cations": 4}, "added_cations_1e14_per_cm2": {"B": 1.81, "Pa": 1.81}, "method": "Learned potentials made this structure. NEP89 quenched the two films, and PET-MAD relaxed them, and then, with every mass set to 25 u, melted the middle of the stack at 5000 K, held it at 3200 K for 4.5 ps, cooled it to 1400 K in 9 ps and then to 100 K, and relaxed it. r²SCAN at 500 eV (PAW, Γ point, dipole correction) then relaxed it for up to 12 steps, towards 0.12 eV/Å. Atoms tagged 0 stayed where the potentials put them, and those tagged 2 moved as one body. The undoped stacks' and crystalline oxides' values were calculated beforehand in the DFT code, with the same PAW files. A threshold shift is the vacuum step of a blank, which is the same stack with a layer of HfO₂, less this stack's. The blank's layer has as many cations as this one. What HSE06 adds to the blank is taken from a blank with eight. No cell was tested for whether bonds still join the silica to the hafnia.", "check_against_measurements": "At this dose the method failed its check. With La, Al and Y, mean shifts from the blank were 0.165 V off, where predicting no shift gives 0.166, though the three came out in the measured order. From the stack with no layer, which wasn't the check's zero, they were 0.05 V off. The measured values were interpolated or scaled from other doses, and the other elements and quantities are unchecked at this one. No measured shift was compared for B. No measured shift was compared for Pa.", "limits": "There is no silicon channel, gate metal or fixed charge, and the layer was put at the interface by hand. The potentials have no explicit long-range electrostatics. PET-MAD's energies favour large dipoles more than r²SCAN's do, so it probably exaggerates differences between layers. The slab's free faces can set its gap. The melt's height is fixed by an assumed volume for each oxide, which the added thickness mostly repeats.", "note": "This is one small glass. Its step scatters from glass to glass by 0.6 to 1.2 V, depending on the layer, so only the mean of many is a prediction. A state's shares are as the DFT code divides it among the atoms, and another division would give other shares.", "zero_of_the_shifts": "The blank only adds HfO₂ to HfO₂, which should shift nothing, yet its vacuum step lies 0.21 ± 0.05 V from that of the stack with no layer, for an unknown cause. So the zero of these shifts is unsure by about that much, and those from the blank were mostly more negative than the measured ones.", "threshold_shift_of_all_cells_V": {"mean": -0.231, "standard_error": 0.065, "cells": 126, "mean_from_the_stack_with_no_layer": -0.014}, "r2SCAN": {"vacuum_step_hafnia_less_silica_eV": -1.057, "slab_gap_eV": 2.574, "highest_filled_state_shares": {"O": 0.96, "Si": 0.0, "Hf": 0.04, "Pa": 0.0, "B": 0.0}, "lowest_empty_state_shares": {"O": 0.1, "Si": 0.0, "Hf": 0.01, "Pa": 0.89, "B": 0.0}, "threshold_shift_V": -0.786, "largest_force_left_eV_per_angstrom": 0.108, "dopants": {"B": {"effective_coordination_number": 3.41, "oxygen_bond_angstrom": 1.412, "share_of_its_oxygens_on_Si": 0.14, "share_of_its_oxygens_on_Hf": 0.86}, "Pa": {"effective_coordination_number": 3.91, "oxygen_bond_angstrom": 2.072, "share_of_its_oxygens_on_Si": 0.25, "share_of_its_oxygens_on_Hf": 0.62}}, "Si_O_Si_bridges": 42, "oxygens_on_one_Si": 12, "O_O_bonds": 0}, "structure_from_the_learned_potentials": {"cell_angstrom": [10.5, 10.5, 28.0], "elements": "O Si O Si O O O Si Si Si Si O O O O O O O Si O O O O O O O O Si Si O O O Si Si Si Si O O O O O Si O Si Si O O Si O O O Si Si Si O O Si O O O O O O O O O O Si Si O O Si O O O Hf Hf O O O O Hf Hf O O Hf O O O Hf Hf O Hf O O O O O O Hf Hf Hf O Hf Hf O O O O O O O O O Hf Hf Hf O O O O Hf Hf O O O Hf O O Hf O Hf Hf O Hf O O O O Hf O O O O O O O Pa Pa O O B O O O B", "tags": "000111001000100001110011001000101100001100001110000111111100111110111110122111221122221221111121112222111211111111122221222222111121212122122222111111111111", "positions_angstrom": [[5.39, 8.342, 5.793], [2.246, 3.444, 5.877], [2.34, 6.485, 7.861], [2.684, 10.043, 12.546], [8.458, 9.499, 16.223], [9.846, 7.492, 17.719], [1.194, 2.421, 5.159], [0.856, 8.887, 6.375], [7.824, 4.525, 9.998], [4.861, 2.137, 6.491], [2.404, 6.354, 6.232], [0.125, 1.775, 7.484], [9.626, 9.531, 10.61], [1.341, 10.381, 5.938], [5.27, 7.155, 8.108], [6.27, 3.005, 6.503], [5.158, 4.375, 8.352], [3.495, 3.13, 10.289], [2.47, 1.997, 10.906], [4.058, 6.204, 11.223], [3.773, 2.955, 5.584], [7.704, 4.504, 8.387], [9.477, 0.049, 13.253], [2.656, 2.495, 16.151], [3.962, 6.274, 5.863], [1.108, 8.76, 7.973], [2.47, 7.992, 10.077], [6.443, 4.4, 7.356], [5.823, 9.786, 6.406], [7.312, 9.922, 5.818], [7.569, 0.461, 10.311], [1.628, 7.661, 5.637], [5.414, 5.523, 11.795], [6.017, 3.097, 13.354], [0.986, 2.712, 8.464], [5.941, 8.342, 8.964], [6.418, 5.698, 6.364], [5.719, 9.681, 8.035], [9.492, 7.99, 12.815], [1.148, 9.602, 12.353], [4.353, 1.982, 8.042], [0.433, 1.247, 5.981], [5.031, 0.62, 5.933], [8.786, 10.09, 6.37], [10.022, 9.421, 12.214], [5.099, 8.446, 10.326], [3.535, 8.608, 12.334], [1.553, 7.498, 8.874], [9.752, 8.802, 6.107], [9.444, 0.815, 5.518], [1.853, 4.984, 5.542], [1.51, 0.074, 17.544], [0.049, 5.256, 10.046], [3.784, 7.767, 10.946], [3.152, 0.581, 11.378], [1.674, 2.481, 12.204], [7.148, 1.903, 10.852], [5.912, 2.414, 9.982], [0.121, 3.906, 9.111], [8.699, 10.322, 7.986], [7.517, 8.426, 9.373], [6.498, 5.204, 10.636], [5.087, 4.128, 12.506], [0.277, 6.674, 9.318], [1.5, 1.726, 9.636], [2.088, 3.343, 7.476], [9.001, 5.494, 10.471], [8.409, 9.81, 9.535], [4.68, 3.044, 9.194], [8.253, 3.061, 10.567], [6.778, 1.996, 12.417], [5.295, 6.881, 6.507], [8.866, 5.848, 15.597], [7.742, 0.539, 22.837], [7.413, 9.289, 21.023], [2.743, 5.61, 18.82], [9.46, 0.373, 15.19], [1.043, 7.108, 19.192], [10.182, 0.544, 22.786], [4.885, 9.296, 20.827], [3.144, 10.456, 17.263], [1.363, 3.915, 15.987], [1.051, 4.039, 21.312], [2.49, 4.038, 22.839], [4.932, 7.544, 22.785], [8.887, 5.789, 22.412], [10.384, 3.054, 14.701], [7.741, 4.039, 22.841], [2.164, 2.289, 21.024], [9.934, 2.342, 18.756], [6.965, 0.393, 17.289], [8.031, 1.632, 15.625], [8.517, 3.671, 15.563], [5.446, 1.876, 16.923], [2.491, 0.538, 22.838], [7.103, 4.047, 14.136], [7.903, 5.939, 18.25], [4.125, 7.857, 15.643], [7.414, 2.291, 21.025], [3.636, 5.789, 22.413], [3.637, 9.288, 22.412], [6.301, 4.041, 21.313], [9.388, 4.904, 13.051], [10.036, 5.479, 18.589], [7.929, 7.537, 16.889], [2.163, 9.289, 21.024], [7.408, 3.884, 17.132], [3.836, 7.177, 18.381], [10.102, 3.679, 17.148], [0.937, 4.136, 19.293], [5.432, 10.11, 15.888], [6.34, 4.09, 19.179], [1.481, 5.526, 17.251], [1.849, 4.841, 14.332], [5.094, 2.625, 18.722], [1.05, 0.539, 21.313], [8.887, 2.29, 22.414], [10.182, 4.045, 22.782], [10.136, 2.296, 20.828], [3.615, 3.902, 18.536], [7.742, 7.539, 22.838], [1.051, 7.54, 21.31], [8.887, 9.289, 22.413], [2.491, 7.538, 22.836], [10.135, 9.298, 20.826], [10.135, 5.798, 20.827], [4.416, 8.735, 17.381], [1.021, 5.102, 11.293], [6.951, 7.44, 15.15], [0.757, 4.055, 12.965], [2.164, 5.788, 21.024], [4.029, 1.228, 15.536], [6.301, 7.539, 21.312], [6.062, 0.74, 19.084], [6.3, 0.539, 21.312], [6.446, 8.687, 17.773], [7.414, 5.788, 21.026], [10.182, 7.544, 22.783], [1.212, 9.003, 17.81], [3.636, 2.288, 22.414], [4.886, 2.295, 20.83], [4.931, 4.043, 22.785], [4.932, 0.541, 22.784], [4.885, 5.798, 20.829], [3.251, 10.442, 14.014], [6.076, 6.609, 12.808], [5.011, 2.275, 14.261], [5.3, 8.651, 14.118], [8.222, 6.424, 13.582], [1.05, 0.95, 18.847], [0.642, 0.525, 16.253], [7.54, 4.471, 18.406], [6.582, 9.471, 13.089], [8.638, 1.065, 18.188], [8.72, 3.988, 19.2], [0.527, 7.953, 18.218]]}, "structure_after_r2SCAN": {"cell_angstrom": [10.5, 10.5, 28.0], "elements": "O Si O Si O O O Si Si Si Si O O O O O O O Si O O O O O O O O Si Si O O O Si Si Si Si O O O O O Si O Si Si O O Si O O O Si Si Si O O Si O O O O O O O O O O Si Si O O Si O O O Hf Hf O O O O Hf Hf O O Hf O O O Hf Hf O Hf O O O O O O Hf Hf Hf O Hf Hf O O O O O O O O O Hf Hf Hf O O O O Hf Hf O O O Hf O O Hf O Hf Hf O Hf O O O O Hf O O O O O O O Pa Pa O O B O O O B", "tags": "000111001000100001110011001000101100001100001110000111111100111110111110122111221122221221111121112222111211111111122221222222111121212122122222111111111111", "positions_angstrom": [[5.39, 8.342, 5.793], [2.246, 3.444, 5.877], [2.34, 6.485, 7.861], [2.736, 9.997, 12.538], [8.666, 9.6, 16.216], [10.052, 7.451, 17.549], [1.194, 2.421, 5.159], [0.856, 8.887, 6.375], [7.839, 4.496, 9.996], [4.861, 2.137, 6.491], [2.404, 6.354, 6.232], [0.125, 1.775, 7.484], [9.656, 9.518, 10.588], [1.341, 10.381, 5.938], [5.27, 7.155, 8.108], [6.27, 3.005, 6.503], [5.158, 4.375, 8.352], [3.517, 3.078, 10.304], [2.507, 1.909, 10.876], [4.083, 6.187, 11.188], [3.773, 2.955, 5.584], [7.704, 4.504, 8.387], [9.506, -0.043, 13.249], [2.771, 2.46, 16.211], [3.962, 6.274, 5.863], [1.108, 8.76, 7.973], [2.497, 8.001, 10.053], [6.443, 4.4, 7.356], [5.823, 9.786, 6.406], [7.312, 9.922, 5.818], [7.586, 0.447, 10.324], [1.628, 7.661, 5.637], [5.418, 5.502, 11.793], [5.994, 3.106, 13.351], [0.986, 2.712, 8.464], [5.941, 8.342, 8.964], [6.418, 5.698, 6.364], [5.719, 9.681, 8.035], [9.586, 7.887, 12.709], [1.193, 9.576, 12.342], [4.353, 1.982, 8.042], [0.433, 1.247, 5.981], [5.031, 0.62, 5.933], [8.786, 10.09, 6.37], [10.075, 9.365, 12.184], [5.109, 8.442, 10.324], [3.541, 8.536, 12.339], [1.553, 7.498, 8.874], [9.752, 8.802, 6.107], [9.444, 0.815, 5.518], [1.853, 4.984, 5.542], [1.658, 0.044, 17.546], [0.059, 5.219, 10.095], [3.799, 7.751, 10.93], [3.207, 0.496, 11.33], [1.679, 2.319, 12.182], [7.168, 1.896, 10.845], [5.948, 2.414, 9.954], [0.121, 3.906, 9.111], [8.699, 10.322, 7.986], [7.522, 8.42, 9.369], [6.518, 5.159, 10.657], [5.046, 4.12, 12.498], [0.324, 6.648, 9.404], [1.521, 1.705, 9.608], [2.088, 3.343, 7.476], [9.004, 5.467, 10.521], [8.421, 9.803, 9.534], [4.695, 3.033, 9.196], [8.294, 3.031, 10.535], [6.812, 2.056, 12.405], [5.295, 6.881, 6.507], [8.873, 5.878, 15.492], [7.874, 0.52, 22.784], [7.546, 9.27, 20.97], [2.906, 5.586, 18.801], [9.654, 0.553, 15.121], [1.152, 7.052, 19.128], [10.315, 0.525, 22.733], [5.018, 9.276, 20.774], [3.294, 10.442, 17.289], [1.489, 3.868, 16.01], [1.184, 4.02, 21.259], [2.623, 4.019, 22.786], [5.064, 7.524, 22.732], [9.02, 5.77, 22.359], [10.42, 2.695, 14.711], [7.874, 4.02, 22.788], [2.297, 2.27, 20.972], [10.088, 2.375, 18.711], [7.125, 0.398, 17.19], [8.057, 1.637, 15.557], [8.573, 3.648, 15.468], [5.565, 1.879, 16.864], [2.624, 0.519, 22.785], [7.028, 4.066, 14.172], [8.071, 5.964, 18.163], [4.347, 7.782, 15.726], [7.546, 2.271, 20.972], [3.769, 5.769, 22.36], [3.77, 9.268, 22.359], [6.434, 4.021, 21.261], [9.334, 4.635, 13.225], [10.139, 5.493, 18.561], [8.141, 7.609, 16.738], [2.296, 9.27, 20.971], [7.536, 3.91, 17.063], [3.98, 7.189, 18.432], [10.2, 3.738, 17.05], [1.05, 4.118, 19.22], [5.528, 10.09, 15.853], [6.483, 4.105, 19.116], [1.753, 5.483, 17.166], [1.791, 4.69, 14.275], [5.261, 2.611, 18.669], [1.183, 0.52, 21.26], [9.02, 2.27, 22.361], [10.315, 4.025, 22.73], [10.269, 2.277, 20.775], [3.765, 3.87, 18.572], [7.875, 7.52, 22.785], [1.184, 7.52, 21.257], [9.019, 9.27, 22.36], [2.624, 7.518, 22.784], [10.268, 9.279, 20.774], [10.268, 5.779, 20.774], [4.601, 8.722, 17.426], [0.96, 4.977, 11.38], [7.275, 7.678, 14.891], [0.696, 3.823, 12.979], [2.296, 5.768, 20.971], [4.121, 1.183, 15.553], [6.434, 7.52, 21.26], [6.214, 0.705, 19.005], [6.433, 0.519, 21.259], [6.637, 8.634, 17.683], [7.547, 5.769, 20.973], [10.315, 7.525, 22.73], [1.396, 8.976, 17.831], [3.769, 2.269, 22.361], [5.019, 2.276, 20.777], [5.064, 4.024, 22.732], [5.065, 0.521, 22.732], [5.018, 5.778, 20.776], [3.317, 10.389, 14.006], [6.112, 6.568, 12.81], [4.981, 2.248, 14.21], [5.316, 8.629, 14.099], [8.288, 6.361, 13.494], [1.172, 0.927, 18.829], [0.819, 0.46, 16.234], [7.676, 4.496, 18.337], [6.33, 9.588, 12.928], [8.774, 1.162, 18.088], [8.849, 3.996, 19.146], [0.694, 7.909, 18.137]]}, "run_times": ["melt and quench of 2 cells with the learned potential PET-MAD, 64 runs (156 atoms): 2,902 to 4,770 s each on 4 vCPUs (AMD EPYC).", "r²SCAN relaxation, 127 runs (156 atoms): 248 to 3,036 s each on 16 vCPUs (AMD EPYC, Intel Xeon).", "HSE06 single point, 4 runs (156 atoms): 382 to 562 s each on 16 vCPUs (AMD EPYC)."]}